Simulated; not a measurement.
{"formula": "SrPbHf2O6", "space_group": "Imm2", "property": "spin–orbit splittings at the band edges", "method": {"name": "r²SCAN with spin–orbit coupling", "program": "dft", "known_error": "In our tests on 11 semiconductors with no atom heavier than tellurium, r²SCAN's split-off energies were typically 5% under the measured ones (in Carrier and Wei, arXiv:cond-mat/0403409), while its gaps are usually too narrow, and its spin splittings have had only one test against measurement (Sakano et al., arXiv:1205.3005)."}, "notes": ["The bands, and so the gap, were made self-consistent with spin–orbit coupling, with no atom moved.", "Coordinates of k are in the reciprocal axes of the conventional cell.", "The remaining notes are on the crystal's structure and ground state.", "The gap in r²SCAN is typically 20 to 30% too narrow, by our tests.", "With spin–orbit coupling a gap in r²SCAN is usually too narrow, so it needn't be nearer the real one than the gap without."], "values": {"r²SCAN_gap_without_the_coupling_eV": 3.98, "r²SCAN_gap_with_the_coupling_eV": 3.54, "valence_top_at": "near k = (0.67, 0, 0)", "conduction_bottom_at": "near k = (0, 0.96, 0)", "valence_spin_splitting_meV": 1, "conduction_spin_splitting_meV": 31, "conduction_spin_splitting_coefficient_α_eV_Å": 0.48}, "structure": {"cell": {"a": 5.807, "b": 8.143, "c": 5.84}, "sites": [["Sr", "2a", 0, 0, 0], ["Pb", "2b", 0, 0.5, 0.0285], ["Hf", "4d", 0, 0.2491, 0.5077], ["O", "2a", 0, 0, 0.428], ["O", "2b", 0, 0.5, 0.5719], ["O", "8e", 0.2504, 0.2083, 0.7551]], "relaxed_in": "r²SCAN", "starting_structure": "a calculated one, made by putting other elements into a structure from the Materials Project or the Crystallography Open Database and relaxing it with the learned potential PET-OMat"}, "ground_state": {"method": "r²SCAN", "program": "dft", "energy_above_hull_meV_per_atom": 14, "magnetic_order": "none"}, "notes_on_the_results": {"notes": ["Without the coupling, neither edge is a threefold level that lies clear of the other bands, so no split-off energy is given.", "Spins at the valence edge: the band's two branches lie 1.3 meV apart. The edge is a valley away from the k-points at which time reversal makes them meet, so it has no linear coefficient.", "Spins at the conduction edge: the band's two branches lie 31 meV apart. The edge lies 0.032 Å⁻¹ from the zone-boundary point k = (0, 1, 0), where time reversal makes them meet, and 5.3 meV lower than the band there. Near that point they part by 2αk, with a linear coefficient α of 0.48 eV Å along [0 1 0], 0.11 along [1 0 0], and next to nothing at right angles to both. The spins keep mostly to one axis, along [1 0 0]. Their component along it makes up 97% of their squared length, with each direction of k weighted by its splitting squared. Rashba's pattern makes up 33% of the spins' squared length, with the same weights."]}, "run_times": {"this_property": ["r²SCAN+SOC single point with band energies (10 atoms, 4×4×4 k-mesh, with a search for the band edges over many further k-points): 37 s on 16 vCPUs (Intel Xeon)."]}}